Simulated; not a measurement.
{"formula": "Na2NpMoO6", "space_group": "P2_1/c", "property": "magnetic ground state among collinear orders", "method": {"name": "r²SCAN", "program": "dft", "known_error": "On compounds of Ce, Yb and the actinides in our tests, it told rightly whether a magnet has a net moment or is an antiferromagnet in 29 of 41, and gave moments to 30 of 43 that have no magnetic order."}, "notes": ["The moments are spins alone, and a site's is that within a sphere whose radius is about 0.4 of its atom's shortest bond.", "The values with spin–orbit coupling rest on a further run, with no atom moved and the spins started along c. All the others leave it out. A small change in an actinide's spin doesn't show that the coupling matters little.", "A partly filled 5f shell has several states in r²SCAN, and a calculation can end in one that is up to 0.1 eV per atom above the lowest, with another gap and another ranking of the magnetic orders.", "The moments on neptunium are the spins alone, without the orbital moment, which opposes the spin and is usually as large or larger. The real moments on neptunium, and their order, may be quite different, or they may vanish.", "r²SCAN puts the filled 5f levels of neptunium too high and the empty ones too low, so the real gap may be much wider than r²SCAN's, as it was by 1.5 to 2 eV in our tests of three dioxides.", "With spin–orbit coupling a gap in r²SCAN is usually too narrow, so it needn't be nearer the real one than the gap without."], "caution": "Some of these results are doubtful; see the notes after them.", "values": {"magnetic_order": "antiferromagnetic", "kind_of_order_is_decided_in_this_method": true, "net_moment_μB_per_formula_unit": 0.0, "site_moments_μB": {"Np": [2.43, -2.43]}, "with_spin_orbit": {"sizes_of_spin_moments_μB": {"Np": 2.26}}, "without_it_on_the_same_k_points": {"sizes_of_spin_moments_μB": {"Np": 2.43}}, "list_of_orders": [{"order": "the ground state's order (spins opposed in all of the Np–Np pairs at 5.58 Å, all at 5.64 Å, none at 5.66 Å and none at 5.71 Å)", "energy_meV_per_magnetic_atom": -3.1}, {"order": "spins opposed in all of the Np–Np pairs at 5.58 Å, none at 5.64 Å, all at 5.66 Å and none at 5.71 Å", "energy_meV_per_magnetic_atom": -2.4}, {"order": "spins opposed in all of the Np–Np pairs at 5.58 Å, half at 5.64 Å, half at 5.66 Å and all at 5.71 Å", "energy_meV_per_magnetic_atom": -2.4}, {"order": "spins opposed in all of the Np–Np pairs at 5.58 Å, half at 5.64 Å, half at 5.66 Å and none at 5.71 Å", "energy_meV_per_magnetic_atom": -2.3}, {"order": "parallel spins", "energy_meV_per_magnetic_atom": 0}]}, "structure": {"cell": {"a": 5.575, "b": 5.713, "c": 9.765, "beta": 125.12}, "sites": [["Na", "4e", 0.2397, 0.039, 0.7491], ["Np", "2a", 0, 0, 0], ["Mo", "2d", 0.5, 0, 0.5], ["O", "4e", 0.1757, 0.1881, 0.455], ["O", "4e", 0.2663, 0.7225, 0.4496], ["O", "4e", 0.359, 0.0282, 0.2683]], "relaxed_in": "r²SCAN", "starting_structure": "a calculated one from the Alexandria database"}, "ground_state": {"method": "r²SCAN", "program": "dft", "energy_above_hull_meV_per_atom": 138}, "notes_on_the_results": {"notes": ["By their coarse meshes of k-points, the list's energies can be several meV off.", "Spins are opposed in all of the Np–Np pairs at 5.58 Å and in all at 5.64 Å. The spins form alternating (100) layers, 4.6 Å apart.", "This is the lowest state found from nine collinear starts. The list's distances and energies, per Np, are from rougher runs with fewer k-points, on the structure relaxed from parallel spins. With the full k-points, and relaxed only where that promised a gain, this state lies 3.0 meV per Np below parallel spins. Relaxing this order promised next to no gain, so its structure is the one to which the parallel start relaxed. The list leaves out further states, from −2.2 up.", "The ground state's band edges weren't searched for again with spin–orbit coupling, so its gap with that may be too wide."]}}